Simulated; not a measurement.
{"what": "The least recoil energy that knocks F off a surface, as in sputtering and in the ion step of plasma atomic layer etching", "surface": "α-cristobalite SiO₂(101) with 4.9 single silanols per nm², then modified (added HF: 1 in the cell, or 0.6 per nm²)", "kick": "It's given to the F atom, along the outward normal.", "series": "Other records change the material, its ending, the modifier, its coverage, the kicked atoms or the angle.", "method": "Born–Oppenheimer molecular dynamics in plane-wave PAW DFT, with r²SCAN in VASP, a cutoff of 400 eV and no dipole correction. It has Γ alone, Gaussian smearing of 0.08 eV, whose free energy it follows, and the PAW files F, H, O and Si.", "search": "The kicked atoms are given one common velocity, and the rest start still, at 0 K. Velocity Verlet moves them on VASP's forces, with no thermostat and a time step that keeps each move under about 0.1 Å. As bonds stretch, the electrons are solved again from spin-polarised starts, and a lower state is taken. A trial near the threshold then goes back to about where that state became the lower. The energy that it still gains is added to the outward motion of the kicked atoms and their ligands. A trial ends once the leading atom has turned back, or has come clear, with whatever it carries, by 2.5 Å more than the covalent radii's sum and at least 4 Å, or by 0.8 Å less once it's over the whole slab and pulled by under 0.2 eV/Å. One that does neither in 1.6 ps or 700 steps, or that nears the slab's next image, counts as not leaving. One that is clear counts as leaving if it has energy to spare. That is its kinetic energy along the normal, less the binding that remains and the numerical drift of the total energy, of which a hot molecule, or one with atoms that weren't kicked, is charged only its rise's share. The binding comes from the slab and the fragment calculated apart, each neutral and as it stands. Kicks are tried until one that takes it off and one that doesn't lie within 6%. That assumes that a stronger kick never does less, which can fail where the atom runs into others or can take them with it. Where that seemed likely, a weaker kick was tried too.", "limits": "This is one site and one direction, and counts only the first flight. What leaves is taken to be neutral, and the electrons stay in their lowest state that was found. Their total spin is free to change, which a real flight may be too quick for, and would then cost more. There are no vibrations, which would spread the threshold, and no spin–orbit coupling, which would lower it for a heavy open-shell atom. It isn't the ion energy at which sputtering begins, since an ion passes on only part of its energy, and that has to be turned outwards.", "check_against_measurements": "Three thresholds in r²SCAN were checked against electron-beam damage. A threshold's largest part is the energy to free an atom, which was checked by 24 elements' cohesive energies, without zero-point or spin–orbit terms. In r²SCAN those are a mean of 0.36 eV (6%) off, and the differences between elements 0.51 eV (25%), of which 94% have the right sign. The three thresholds meet the marks that were set beforehand, and those differences miss theirs, of 20%. Neither check has a surface of this sort, so it's unchecked.", "slab": "FH₁₇O₆₄Si₃₂, over 163 Å². The slab was cut from the bulk crystal, with two sheets of tetrahedra. Its lowest layers are held at the bulk's places, and their cut bonds are capped with H. Its top was annealed with the learned potential PET-MAD-S 1.6, and r²SCAN+rVV10 then chose among several forms. The modified layer is the lowest, in r²SCAN+rVV10 in our DFT code, of those that learned potentials proposed after 3,125 trial structures. A plasma leaves a layer that is less ordered, and often thicker. Its lattice is r²SCAN+rVV10's, from our DFT code. Its free atoms were relaxed in r²SCAN in VASP, to a largest force of 0.04 eV/Å.", "threshold_in_r²SCAN": {"eV": 8.45, "between_eV": [8.178, 8.628], "found": "where the spare energy vanishes, by interpolation", "the_F_leaves_just_above_it_as": "F", "ratio_to_the_frozen_removal_energy": 1.18}, "the_kicked_atoms": {"about": "In r²SCAN, before the kick. Bonds are judged by distance, up to 1.25 times the covalent radii's sum, but none is counted between a compound's cations, and only one for an H on a non-metal. Bader's charges scatter by about 0.1 e between like atoms.", "kicked_mass_Da": 19.0, "depth_of_the_F_under_the_highest_atom_Å": 1.62, "bonds_to_the_rest_Å": {"F–Si": [1.6]}, "Bader_charges_e": {"the_kicked_F": -0.85, "mean_of_the_atoms_that_hold_it": {"Si": 3.25}}, "the_slab's_gap_on_these_k_points_eV": 6.52}, "frozen_removal_energy": {"about": "The energy to take the kicked atoms far away with every atom frozen, theirs and the slab's, as single points on the r²SCAN structure. The slab and the free atoms are each neutral, and each the lowest that a few starting spins led to. The other methods start from r²SCAN's electronic states, and only rVV10 has long-range dispersion. Nothing relaxes, so it's more than a desorption energy.", "eV": {"r²SCAN": 7.15, "r²SCAN+rVV10": 7.2, "PBEsol": 7.46, "RPBE": 6.77, "HSE06": 7.01}, "the_methods": "agree that it costs energy", "spread_eV": 0.69, "spread_%_of_r²SCAN's": 9.6, "moments_in_r²SCAN_μB": {"free F": 1, "the slab that is left": 1.0}}, "trials_in_r²SCAN": [{"kick_eV": 8.178, "outcome": "F comes clear, but would fall back", "after_fs": 193, "steps_calculated": 136, "highest_rise_Å": 6.1, "kinetic_energy_along_the_normal_eV": 0.19, "binding_that_remains_eV": 0.76, "spare_eV": -0.53, "gained_by_changes_of_spin_state_eV": 0.01, "drift_of_the_total_energy_%_of_the_kick": -0.5}, {"kick_eV": 8.628, "outcome": "F leaves", "after_fs": 129, "steps_calculated": 92, "highest_rise_Å": 5.71, "kinetic_energy_along_the_normal_eV": 0.91, "binding_that_remains_eV": 0.54, "spare_eV": 0.34, "gained_by_changes_of_spin_state_eV": 0.03, "drift_of_the_total_energy_%_of_the_kick": 0.3}, {"kick_eV": 8.96, "outcome": "F leaves", "after_fs": 103, "steps_calculated": 75, "highest_rise_Å": 5.23, "kinetic_energy_along_the_normal_eV": 1.34, "binding_that_remains_eV": 0.47, "spare_eV": 0.83, "gained_by_changes_of_spin_state_eV": 0.03, "drift_of_the_total_energy_%_of_the_kick": 0.5}, {"kick_eV": 10.31, "outcome": "F leaves", "after_fs": 77, "steps_calculated": 58, "highest_rise_Å": 5.05, "kinetic_energy_along_the_normal_eV": 2.84, "binding_that_remains_eV": 0.82, "spare_eV": 1.96, "gained_by_changes_of_spin_state_eV": 0.04, "drift_of_the_total_energy_%_of_the_kick": 0.5}], "the_slowest_flight_that_left": {"about": "In r²SCAN, after the kick of 8.628 eV. The rise, the kinetic energy and the pull are along the normal, for the centre of mass of the kicked atoms with any ligands that hung on them, less any that have broken away. Their moment is that within the PAW spheres, which hold only part of it.", "columns": ["fs", "rise_Å", "kinetic_energy_eV", "the_cell's_potential_energy_eV", "pull_back_eV_per_Å", "moment_μB"], "rows": [[5.99, 0.54, 6.8, 1.82, 4.46, 0.0], [12.99, 1.07, 4.72, 3.72, 3.3, 0.0], [19.84, 1.51, 3.47, 4.8, 2.42, 0.0], [30.34, 2.07, 2.49, 5.54, 1.12, 0.27], [39.34, 2.51, 2.12, 6.02, 0.67, 0.35], [51.34, 3.04, 1.76, 6.47, 0.72, 0.31], [63.34, 3.52, 1.44, 6.88, 0.6, 0.36], [76.84, 4.01, 1.21, 7.03, 0.37, 0.42], [91.84, 4.52, 1.08, 7.1, 0.24, 0.52], [106.84, 5.01, 1.01, 7.19, 0.15, 0.6], [123.34, 5.53, 0.94, 7.2, 0.12, 0.6]], "hardest_pull_eV_per_Å": 4.5, "at_a_rise_of_Å": 0.45, "as_F_comes_clear": {"angle_from_the_normal_deg": 10, "kinetic_energy_of_its_sideways_motion_eV": 0.03, "kinetic_energy_of_the_slab_eV": 0.52, "largest_move_of_an_atom_of_the_slab_Å": 1.41}}, "least_energy_of_a_particle_that_could_give_the_kick": {"about": "By the kinematics of one elastic head-on collision, from the r²SCAN threshold. They hold only for one direct hit from behind the atom, as by an electron that has crossed a thin foil, and aren't thresholds for a plasma's ions.", "an_ion_eV": {"He": 14.7, "Ne": 8.46, "Ar": 9.67, "Kr": 14.0, "Xe": 19.1}, "an_electron_keV": 68.6}, "tests_of_the_method": {"The frozen removal energy in r²SCAN on a shifted 2×2 mesh": {"eV": 7.15, "difference_eV": 0.0, "difference_%": 0.0}}, "structure": {"about": "In Å, with atoms counted from 0.", "cell": [[12.857, 0.0, 0.0], [-2.052, 12.692, 0.0], [0.0, 0.0, 23.5]], "symbols": ["O", "O", "O", "O", "Si", "Si", "Si", "Si", "O", "O", "O", "O", "Si", "Si", "Si", "Si", "O", "O", "O", "O", "O", "O", "O", "O", "Si", "Si", "Si", "Si", "O", "O", "O", "O", "H", "H", "H", "H", "H", "H", "H", "H", "Si", "Si", "Si", "Si", "O", "O", "O", "O", "O", "O", "O", "O", "O", "O", "O", "O", "O", "O", "O", "O", "Si", "Si", "Si", "Si", "O", "O", "O", "O", "Si", "Si", "Si", "Si", "O", "O", "O", "O", "O", "O", "O", "O", "Si", "Si", "Si", "Si", "O", "O", "O", "O", "Si", "Si", "Si", "Si", "O", "O", "O", "O", "O", "O", "O", "O", "H", "O", "O", "O", "O", "H", "H", "H", "H", "H", "H", "F", "H", "H"], "positions": [[7.535, 10.621, 3.332], [5.86, 1.102, 3.332], [11.262, 7.448, 3.332], [2.133, 4.275, 3.332], [8.264, 12.061, 3.355], [6.589, 2.542, 3.355], [-0.866, 8.888, 3.355], [2.862, 5.715, 3.355], [9.266, 0.518, 3.774], [5.539, 3.691, 3.774], [10.942, 10.037, 3.774], [1.812, 6.864, 3.774], [3.929, 9.813, 3.843], [2.254, 0.294, 3.843], [7.656, 6.64, 3.843], [11.383, 3.467, 3.843], [5.402, 9.162, 3.898], [1.675, 12.335, 3.898], [9.129, 5.989, 3.898], [0.0, 2.816, 3.898], [4.058, 11.358, 4.29], [2.383, 1.84, 4.29], [7.785, 8.186, 4.29], [11.512, 5.013, 4.29], [6.907, 9.536, 4.345], [5.232, 0.017, 4.345], [10.634, 6.363, 4.345], [1.505, 3.19, 4.345], [9.48, 12.096, 4.414], [7.806, 2.577, 4.414], [0.351, 8.923, 4.414], [4.078, 5.75, 4.414], [8.755, 12.333, 2.0], [7.08, 2.814, 2.0], [-0.375, 9.16, 2.0], [3.353, 5.987, 2.0], [3.405, 9.703, 2.474], [1.73, 0.184, 2.474], [7.132, 6.53, 2.474], [10.859, 3.357, 2.474], [9.105, 1.719, 4.858], [5.377, 4.891, 4.855], [10.785, 11.239, 4.856], [1.645, 8.065, 4.851], [2.955, 9.012, 4.864], [-0.775, 12.198, 4.859], [6.676, 5.851, 4.862], [10.406, 2.675, 4.858], [6.885, 10.124, 5.851], [5.26, 0.649, 5.827], [10.634, 6.996, 5.832], [1.538, 3.823, 5.827], [8.935, 1.16, 6.364], [5.202, 4.328, 6.362], [10.646, 10.673, 6.365], [1.411, 7.502, 6.347], [5.5, 8.545, 7.452], [1.847, 11.636, 7.275], [9.185, 5.351, 7.271], [0.09, 2.153, 7.24], [6.295, 9.959, 7.342], [4.63, 0.39, 7.285], [9.996, 6.752, 7.291], [0.879, 3.565, 7.271], [5.302, 11.173, 7.693], [3.575, 1.565, 7.63], [8.998, 7.958, 7.688], [-0.14, 4.763, 7.623], [9.42, 1.371, 7.9], [5.671, 4.488, 7.905], [11.138, 10.887, 7.898], [1.915, 7.659, 7.875], [10.888, 0.752, 8.143], [7.147, 3.899, 8.152], [-0.246, 10.293, 8.166], [3.385, 6.999, 8.011], [2.09, 9.205, 8.301], [-1.633, 12.451, 8.278], [5.769, 6.053, 8.318], [9.545, 2.94, 8.265], [4.892, 7.39, 8.386], [1.31, 10.616, 8.422], [8.687, 4.297, 8.404], [12.431, 1.126, 8.389], [7.514, 9.998, 8.402], [5.789, 0.456, 8.405], [11.171, 6.744, 8.401], [2.039, 3.567, 8.398], [5.055, 12.309, 8.838], [3.349, 2.696, 8.769], [8.816, 9.127, 8.795], [-0.376, 5.875, 8.776], [8.378, 0.618, 8.872], [4.624, 3.689, 8.838], [10.097, 10.101, 8.848], [0.894, 6.876, 8.85], [6.188, 9.844, 11.512], [1.566, 11.287, 9.884], [8.885, 4.969, 9.876], [-0.207, 1.82, 9.851], [0.692, 1.77, 10.213], [4.706, 11.666, 10.27], [3.0, 2.0, 10.198], [8.536, 8.515, 10.279], [-0.711, 5.151, 10.194], [5.337, 11.055, 10.74], [8.635, 7.565, 10.424], [3.404, 1.147, 10.409], [-0.402, 4.245, 10.328], [7.064, 9.565, 11.194], [2.48, 11.283, 10.214], [4.93, 7.91, 9.895], [9.783, 4.949, 10.241], [5.63, 9.074, 11.328]], "held_atoms": [0, 1, 2, 3, 4, 5, 6, 7, 8, 9, 10, 11, 12, 13, 14, 15, 16, 17, 18, 19, 20, 21, 22, 23, 24, 25, 26, 27, 28, 29, 30, 31, 32, 33, 34, 35, 36, 37, 38, 39], "kicked_atoms": [111], "direction_of_the_kick": [0, 0, 1], "moves_of_over_0.2_Å_by_the_end_of_the_trial_at_8.628_eV": {"O 56": [0.04, 0.06, 0.4], "O 75": [0.01, 0.09, 0.22], "Si 80": [0.02, 0.0, 0.31], "O 96": [-0.42, -0.46, 0.37], "H 105": [-0.27, -0.06, 0.0], "H 106": [0.14, 0.16, 0.15], "H 109": [-0.35, -0.4, 0.61], "F 111": [0.2, -0.27, 5.71], "H 113": [-0.16, -0.04, 1.4]}}, "run_times": ["r²SCAN relaxation in VASP (114 atoms): 724 s on 32 vCPUs (Intel Xeon).", "single point in VASP (r²SCAN), 8 runs (113 to 114 atoms): 62 to 584 s each on 32 vCPUs (AMD EPYC, Intel Xeon).", "single points of a free atom or molecule in VASP, in several spin states (r²SCAN) (1 atoms): 45 s on 16 vCPUs (AMD EPYC).", "a leg of a r²SCAN trajectory in VASP, 14 runs (114 atoms): 1,446 to 4,890 s each on 32 vCPUs (AMD EPYC, Intel Xeon).", "single points in VASP (r²SCAN, r²SCAN+rVV10, PBEsol, RPBE), 2 runs (113 to 114 atoms): 155 to 203 s each on 32 vCPUs (AMD EPYC).", "single points of a free atom or molecule in VASP, in several spin states (r²SCAN, r²SCAN+rVV10, PBEsol, RPBE) (1 atoms): 59 s on 16 vCPUs (AMD EPYC).", "r²SCAN single point in VASP, with Bader's charges by critic2 (114 atoms): 139 s on 32 vCPUs (AMD EPYC).", "single points in VASP (r²SCAN, HSE06), 2 runs (113 to 114 atoms): 359 to 761 s each on 32 vCPUs (AMD EPYC).", "single points of a free atom or molecule in VASP, in several spin states (r²SCAN, HSE06) (1 atoms): 47 s on 16 vCPUs (AMD EPYC)."]}